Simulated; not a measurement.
{"formula": "Na8As2Po", "space_group": "Immm", "property": "refractive index and optical absorption", "method": {"name": "r²SCAN with spin–orbit coupling, by independent particles, with the shift that would give HSE06's gap without the coupling, and without excitons, local fields or phonons", "program": "dft", "known_error": "In our tests it missed 15 measured gaps of compounds of Tl, Pb or Bi by 0.4 eV on average, mostly too low, and eight refractive indices were 4% too high."}, "notes": ["Each transition is smeared by 0.1 eV, which limits how well an onset is placed.", "The remaining notes are on the crystal's structure and ground state.", "Nearly all the compounds of Po from which the hull is built are copies of like elements' compounds, so a missing competing phase is likelier than usual."], "caution": "Some of these results are doubtful; see the notes after them.", "values": {"refractive_index_at_long_wavelengths": 2.71, "electronic_permittivity": 7.33, "refractive_index_at_589_nm": 3.06, "refractive_index_at_589_nm_by_polarisation": {"along a": 2.99, "along b": 3.11, "along c": 3.08}, "birefringence_at_long_wavelengths": 0.102, "birefringence_at_589_nm": 0.128, "abbe_number": null, "onset_of_direct_absorption_at_1_per_μm_eV": 0.85, "onset_above_band_gap_eV": 0.16, "onset_of_direct_absorption_at_10_per_μm_eV": 2.35, "direct_absorption_at_589_nm_per_μm": 8.0, "efficiency_of_an_ideal_solar_cell_0.5_μm_thick_by_direct_absorption_percent": 20.1}, "structure": {"cell": {"a": 4.923, "b": 7.455, "c": 14.964}, "sites": [["Na", "4g", 0, 0.3047, 0], ["Na", "4i", 0, 0, 0.1693], ["Na", "8l", 0, 0.2215, 0.3357], ["As", "4j", 0.5, 0, 0.3192], ["Po", "2b", 0, 0.5, 0.5]], "relaxed_in": "r²SCAN+rVV10", "starting_structure": "a guess, made by putting other elements into another crystal's structure, with its cell estimated from like compounds, by learned potentials and a fit to DFT's volumes"}, "ground_state": {"method": "r²SCAN+rVV10", "program": "dft", "energy_above_hull_meV_per_atom": 17, "magnetic_order": "none"}, "notes_on_the_results": {"notes": ["Every transition is moved up by 0.05 eV, which without the coupling would make the least direct gap 0.74 eV, as in HSE06. The coupling narrows r²SCAN's least direct gap by 0.04 eV, to 0.64 eV, which the shift makes 0.70 eV. It leaves r²SCAN's band gap as it is, so the band gap is taken as the 0.69 eV in HSE06.", "Some polarisation reaches 1 per μm at 0.81 eV, and at 0.97 eV all of them do, a spread of 0.16 eV. By axis, it is first reached at 0.81 eV along a, 0.86 eV along b and 0.97 eV along c.", "Up to 8 eV, the mean ε₂, smoothed by 0.1 eV, has peaks of 11 at 3.2 eV and 7.8 at 5.1 eV.", "Light of 589 nm lies above the direct gap, so the index there is the real part of a complex one, which we haven't tested and which can change fast with the wavelength. The mean index rises by 0.4877 from 656 to 486 nm, for an Abbe number of 4.2, which doesn't count, since the crystal absorbs at or near those wavelengths.", "Sunlight (AM1.5G) offers 60.9 mA/cm² above the band gap of 0.69 eV, of which a film 500 nm thick on a mirror, with no reflection at its front, absorbs 53.3. With only the radiative loss of a perfect absorber with that gap, a film's efficiency would be 20.1%.", "Without the coupling, by the same functional and shift, absorption would reach 1 per μm at 0.91 eV, which is 0.22 eV above its band gap of 0.69 eV; the spread between polarisations would be 0.28 eV; at 589 nm the absorption would be 7.3 per μm and the index 3.01; a film's efficiency would be 18.9%.", "The onsets share the error of HSE06's gap. In our tests on 27 semiconductors to which it gave under 1 eV, HSE06 missed the measured gap by 0.2 eV on average.", "The remaining notes are on the crystal's structure and ground state.", "Spin–orbit coupling narrows the gap in r²SCAN+rVV10 little, if at all. In our tests on such compounds of Pb, Bi or Po, that gap was typically 20 to 30% narrower than HSE06's, which may itself be too wide."]}, "run_times": {"this_property": ["r²SCAN single point, 2 runs (11 atoms): 14 s (45 k-points) and 30 s (135 k-points) on 4 vCPUs (Intel Xeon).", "r²SCAN single point with band energies (11 atoms, 120 k-points, bands at 97 k-points): 17 s on 16 vCPUs (Intel Xeon).", "r²SCAN single point with band energies (11 atoms, 120 k-points, bands at 8 k-points): 30 s on 4 vCPUs (Intel Xeon).", "HSE06 single point with band energies (11 atoms, 72 k-points, bands at 2 k-points): 42 s on 16 vCPUs (Intel Xeon).", "r²SCAN+SOC single point with band energies (11 atoms, 72 k-points, with a search for the band edges over many further k-points): 2.0 min on 16 vCPUs (Intel Xeon).", "r²SCAN+SOC ground state and band symmetries (11 atoms, 6×6×6 k-mesh): 78 s on 16 vCPUs (Intel Xeon).", "r²SCAN+SOC single point with independent-particle optics (11 atoms, 135 k-points, 3,645-point k-mesh for the optics, 102 empty bands): 24 min on 32 vCPUs (Intel Xeon).", "r²SCAN single point with independent-particle optics (11 atoms, 135 k-points, 3,645-point k-mesh for the optics, 51 empty bands): 3.0 min on 16 vCPUs (Intel Xeon).", "r²SCAN single point with independent-particle optics (11 atoms, 135 k-points, 51 empty bands, k·p interpolation between the k-points): 8.7 min on 4 vCPUs (Intel Xeon).", "Together these used 16 vCPU-hours."]}}